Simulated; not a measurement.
{"formula": "Rb2Cu2Cl5", "space_group": "Ima2", "property": "magnetic ground state among collinear orders", "method": {"name": "r²SCAN+U+rVV10 (U = 3 eV on Cu)", "program": "dft", "known_error": "It can choose the wrong order, or give one to a crystal that really has none, and on three antiferromagnets of divalent Cu in our tests, r²SCAN with a U made the strongest coupling 1.3 to 1.9 times the measured one. Its competing phases and elements may have used any of our builds. Put on one zero, their energies agreed within 0.13 meV per atom in nine of ten, but about one magnetic run in fifty ended in another state."}, "notes": ["The moments are spins alone, and a site's is that within a sphere whose radius is about 0.4 of its atom's shortest bond.", "A label such as Cu2 counts that element's sites, in the structure's order."], "caution": "Some of these results are doubtful; see the notes after them.", "structure": {"cell": {"a": 21.221, "b": 6.634, "c": 6.662}, "sites": [["Rb", "8c", 0.1101, 0.0016, 0], ["Cu", "4a", 0, 0, 0.5007], ["Cu", "4b", 0.25, 0.5813, 0.9631], ["Cl", "4b", 0.25, 0.6012, 0.6103], ["Cl", "8c", 0.0001, 0.7497, 0.7505], ["Cl", "8c", 0.1484, 0.007, 0.5103]], "relaxed_in": "r²SCAN+U+rVV10 (U = 3 eV on Cu)", "starting_structure": "a calculated one from the Alexandria database"}, "values": {"magnetic_order": "ferromagnetic", "kind_of_order_is_decided_in_this_method": false, "net_moment_μB_per_formula_unit": 0.65, "magnetisation_T": 0.032, "site_moments_μB": {"Cu2": 0.4, "Cl1": 0.07, "Cl3": 0.04}, "spin_polarisation_at_fermi_level_percent": -77, "list_of_orders": [{"order": "parallel spins", "energy_meV_per_magnetic_atom": 0}, {"order": "spins opposed in none of the Cu2–Cu2 pairs at 4.01 Å, all at 5.52 Å and half at 10.67 Å", "energy_meV_per_magnetic_atom": 0.2}, {"order": "spins opposed in none of the Cu2–Cu2 pairs at 4.01 Å, none at 5.52 Å and all at 10.67 Å", "energy_meV_per_magnetic_atom": 0.6}, {"order": "spins opposed in half of the Cu2–Cu2 pairs at 4.01 Å, half at 5.52 Å and all at 10.67 Å", "energy_meV_per_magnetic_atom": 13.9}, {"order": "spins opposed in all of the Cu2–Cu2 pairs at 4.01 Å, none at 5.52 Å and half at 10.67 Å", "energy_meV_per_magnetic_atom": 43}]}, "ground_state": {"method": "r²SCAN+U+rVV10", "program": "dft", "energy_above_hull_meV_per_atom": 18}, "notes_on_the_results": {"notes": ["By their coarse meshes of k-points, the list's energies can be several meV off.", "The polarisation is averaged over about 0.1 eV, and is negative since it favours the minority spin.", "The magnetic order is undecided, since the lowest states are too close to rank with confidence. One of them has opposed spins and no net moment, and the values are for another.", "This is the lowest state found from 12 collinear starts. The list's distances and energies, per magnetic atom, are from rougher runs with fewer k-points, on the structure relaxed from parallel spins. With the full k-points, and relaxed only where that promised a gain, the best other state (spins opposed in none of the pairs at 4.01 Å, none at 5.52 Å and all at 10.67 Å) lies within 0.1 meV per magnetic atom of it. The list leaves out further states, from +15.0 up. The atoms that count as magnetic here are half of the Cu.", "The electrons with a U may settle in several states, and this is the lowest that a search found in this cell.", "The crystal comes out as a metal with its U, which suits insulators: a U favours moments, and an order of charges or orbitals that would open a gap can be missed."]}}